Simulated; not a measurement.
{"formula": "K2UMoO6(IO3)2", "space_group": "P2_1/c", "property": "spin–orbit splittings at the band edges", "method": {"name": "r²SCAN with spin–orbit coupling", "program": "dft", "known_error": "In our tests on 11 semiconductors with no atom heavier than tellurium, r²SCAN's split-off energies were typically 5% under the measured ones (in Carrier and Wei, arXiv:cond-mat/0403409), while its gaps are usually too narrow, and its spin splittings have had only one test against measurement (Sakano et al., arXiv:1205.3005)."}, "notes": ["The bands, and so the gap, were made self-consistent with spin–orbit coupling, with no atom moved.", "The crystal has an inversion, which with time reversal keeps every level twofold, so no band's spins are split.", "Coordinates of k are in the reciprocal axes of the conventional cell.", "The remaining notes are on the crystal's structure and ground state.", "Where empty 5f levels set the gap, that in r²SCAN can be far narrower than a hybrid functional's, and we haven't tested it against measurement.", "With spin–orbit coupling a gap in r²SCAN is usually too narrow, so it needn't be nearer the real one than the gap without."], "caution": "The crystal's structure or ground state is in some doubt; see the notes after the results.", "values": {"r²SCAN_gap_without_the_coupling_eV": 2.44, "r²SCAN_gap_with_the_coupling_eV": 2.22, "valence_top_at": "Γ", "conduction_bottom_at": "near k = (0, 0.17, 0)", "valence_spin_splitting_meV": 0, "valence_spin_splitting_coefficient_α_eV_Å": 0, "conduction_spin_splitting_meV": 0, "conduction_spin_splitting_coefficient_α_eV_Å": 0}, "structure": {"cell": {"a": 11.365, "b": 7.323, "c": 15.844, "beta": 107.73}, "sites": [["K", "4e", -0.0003, 0.2453, 0.0465], ["K", "4e", 0.2415, 0.2415, 0.8578], ["U", "4e", 0.3303, 0.5082, 0.6419], ["Mo", "4e", 0.4199, 0.7467, 0.447], ["I", "4e", 0.0945, 0.7165, 0.73], ["I", "4e", 0.3221, 0.0132, 0.6104], ["O", "4e", 0.0062, 0.6145, 0.7948], ["O", "4e", 0.0112, 0.1859, 0.879], ["O", "4e", 0.1864, 0.018, 0.5163], ["O", "4e", 0.1957, 0.5028, 0.5462], ["O", "4e", 0.1988, 0.5218, 0.7314], ["O", "4e", 0.2813, 0.6801, 0.1696], ["O", "4e", 0.2823, 0.2002, 0.6738], ["O", "4e", 0.3022, 0.6215, 0.3756], ["O", "4e", 0.3923, 0.5243, 0.9241], ["O", "4e", 0.4182, 0.7048, 0.5594], ["O", "4e", 0.4308, 0.1865, 0.0662], ["O", "4e", 0.4657, 0.5132, 0.7365]], "relaxed_in": "r²SCAN", "starting_structure": "a measured one from the Crystallography Open Database"}, "ground_state": {"method": "r²SCAN", "program": "dft", "energy_above_hull_meV_per_atom": 0, "magnetic_order": "none"}, "notes_on_the_results": {"notes": ["Without the coupling, neither edge is a threefold level that lies clear of the other bands, so no split-off energy is given.", "The remaining notes are on the crystal's structure and ground state.", "The ground state's band edges weren't searched for again with spin–orbit coupling, so its gap with that may be too wide."]}, "run_times": {"this_property": ["r²SCAN+SOC single point with band energies (72 atoms, 8 k-points, with a search for the band edges over many further k-points): 57 s on 16 vCPUs (AMD EPYC)."]}}